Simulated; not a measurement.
{"formula": "La2Pt4CuSn3", "space_group": "P-4m2", "property": "plasma frequency and Fermi velocity", "method": {"name": "r²SCAN", "program": "The DFT code and BoltzTraP2 26.3.1", "known_error": "In our tests on 28 metals, its plasma frequencies missed the measured ones by 13% in the median and were mostly too high, most of all in the magnets Fe and FeSn, at 1.7 and 2.6 times the measured."}, "notes": ["BoltzTraP2 interpolated the bands from 616 irreducible k-points. The sums over the Fermi surface are at 300 K, without spin–orbit coupling. The plasma frequency is Drude's, unscreened. All electrons are taken to have one mean free path λ, which isn't calculated. Correlations that make electrons heavier are left out."], "values": {"plasma_frequency_eV": 4.01, "rms_fermi_velocity_1e5_m_per_s": 5.35, "resistivity_times_mean_free_path_1e-16_ohm_m2": 17.6, "lowest_plasma_frequency_eV": 2.53, "highest_plasma_frequency_eV": 4.57, "resistivity_times_mean_free_path_along_best_axis_1e-16_ohm_m2": 13.6, "resistivity_times_mean_free_path_along_worst_axis_1e-16_ohm_m2": 41.6}, "structure": {"cell": {"a": 4.524, "c": 10.635}, "sites": [["La", "2g", 0, 0.5, 0.2601], ["Pt", "1a", 0, 0, 0], ["Pt", "1b", 0.5, 0.5, 0], ["Pt", "2g", 0, 0.5, 0.6247], ["Cu", "1c", 0.5, 0.5, 0.5], ["Sn", "1d", 0, 0, 0.5], ["Sn", "2g", 0, 0.5, 0.8684]], "relaxed_in": "r²SCAN", "starting_structure": "a calculated one from the Alexandria database"}, "ground_state": {"method": "r²SCAN", "program": "dft", "energy_above_hull_meV_per_atom": 54, "magnetic_order": "none"}, "notes_on_the_results": {"notes": ["The plasma frequency is 4.57 eV in the ab plane and 2.53 along c, with a root mean square of 4.01. On their own k-mesh, these sums have 0.47 states per eV and atom at the Fermi level.", "The resistivity times λ is 13.6 × 10⁻¹⁶ Ω m² in the ab plane and 41.6 along c, with a harmonic mean of 17.6."]}, "run_times": {"this_property": ["r²SCAN single point with band energies (10 atoms, 196 k-points, bands at 42 k-points): 27 s on 4 vCPUs (AMD EPYC).", "r²SCAN single point with band energies, 6 runs (10 atoms, 196 k-points): from 12 s (bands at 105 k-points) to 36 s (bands at 320 k-points) on 16 vCPUs (AMD EPYC), summing to 2.8 min.", "BoltzTraP2, band interpolation and Boltzmann transport, 4 runs (10 atoms, 8 bands): from 3 s (105 irreducible k-points) to 8 s (616 irreducible k-points) on 4 vCPUs (AMD EPYC), summing to 19 s.", "Together these used 48 vCPU-minutes."]}}